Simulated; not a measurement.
{"formula": "Nb2Br8Cl", "space_group": "P-1", "property": "magnetic ground state among collinear orders", "method": {"name": "r²SCAN+rVV10", "program": "dft", "known_error": "On insulators without a U in our tests, it told rightly whether a magnet has a net moment or is an antiferromagnet in 124 of 135, missed measured ordered moments by 0.4 μB on average, and gave an order to 9 of 22 that really have none. Its competing phases and elements may have used any of our builds. Put on one zero, their energies agreed within 0.13 meV per atom in nine of ten, but about one magnetic run in fifty ended in another state."}, "notes": ["The moments are spins alone, and a site's is that within a sphere whose radius is about 0.4 of its atom's shortest bond. That holds only a third to three quarters of a 4d or 5d ion's spin.", "Without a U, the gap in r²SCAN+rVV10 of a compound with moments on an open d shell can be several times too narrow."], "caution": "Some of these results are doubtful; see the notes after them.", "values": {"magnetic_order": "antiferromagnetic", "kind_of_order_is_decided_in_this_method": true, "net_moment_μB_per_formula_unit": 0.0, "site_moments_μB": {"Nb": [0.33, -0.33]}, "list_of_orders_from_another_structure_or_filling": [{"order": "the ground state's order (spins opposed in all of the Nb–Nb pairs at 3.99 Å, none at 4.94 Å and half at 6.87 Å)", "energy_meV_per_magnetic_atom": -1.8}, {"order": "spins opposed in all of the Nb–Nb pairs at 3.99 Å, none at 4.94 Å and none at 6.87 Å", "energy_meV_per_magnetic_atom": -0.4}, {"order": "parallel spins", "energy_meV_per_magnetic_atom": 0}, {"order": "spins opposed in none of the Nb–Nb pairs at 3.99 Å, none at 4.94 Å and all at 6.87 Å", "energy_meV_per_magnetic_atom": 0.4}, {"order": "spins opposed in none of the Nb–Nb pairs at 3.99 Å, all at 4.94 Å and all at 6.87 Å", "energy_meV_per_magnetic_atom": 52}]}, "structure": {"cell": {"a": 6.611, "b": 7.423, "c": 7.949, "alpha": 76.69, "beta": 77.83, "gamma": 74.02}, "sites": [["Nb", "2i", 0.1179, 0.8796, 0.2884], ["Br", "2i", 0.1838, 0.2739, 0.6271], ["Br", "2i", 0.1965, 0.8037, 0.6015], ["Br", "2i", 0.3408, 0.1134, 0.1967], ["Br", "2i", 0.3883, 0.6056, 0.2056], ["Cl", "1a", 0, 0, 0]], "relaxed_in": "r²SCAN+rVV10", "starting_structure": "a calculated one from the Alexandria database"}, "ground_state": {"method": "r²SCAN+rVV10", "program": "dft", "energy_above_hull_meV_per_atom": 73}, "notes_on_the_results": {"notes": ["By their coarse meshes of k-points, the list's energies can be several meV off.", "The runs in the list of orders had another structure, spin state or filling of the orbitals than the ground state, so their energies don't measure the coupling of its spins.", "The crystal's relaxation began in space group C2/m with 11 atoms in the primitive cell, and didn't keep that symmetry.", "Spins are opposed in all of the Nb–Nb pairs at 4.00 Å and in none at 4.94 Å. The spins form (011) layers 1.9 to 3.8 Å apart, two up and two down. The pairs that Cl bridges at over 140° are Nb–Cl–Nb at 4.94 Å (180°), all parallel.", "This is the lowest state found from 26 collinear starts. The list's distances and energies, per Nb, are from rougher runs with fewer k-points, on one structure from earlier in the search, far from the final one. With the two compared states relaxed and with the full k-points, this state lies 1.5 meV per Nb below parallel spins. The list leaves out further states, from +69 up. In the list, the state at +52 is a metal.", "Parallel spins gain 69 meV per Nb by a distortion that changes the crystal's symmetry, to which an opposed order led, and the comparison allows for that."]}}